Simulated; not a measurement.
{"formula": "Ba6SbP2I3", "space_group": "C2/m", "property": "Mössbauer parameters", "of": {"nucleus": "121Sb"}, "method": {"name": "r²SCAN+rVV10", "program": "dft", "known_error": "In our tests its isomer shifts missed 16 measured ones by 0.5 mm/s on average, and its quadrupole couplings missed 83 measured ones of various elements, three of them Sb's, by 10% in the median."}, "notes": ["The parameters are for atoms at rest. Velocities are for the γ ray of 37.13 keV. The coupling is eQVzz, for the ground level's tabulated quadrupole moment Q of −543 mb (Stone, IAEA, INDC(NDS)-0833, 2021).", "The isomer shift is against InSb, from the density at the nucleus by a straight line that is fitted to the measured shifts of 16 sites. In our tests that line put InSb itself at +0.47 mm/s, and not at zero. How well it ranks similar crystals hasn't been tested.", "Spin–orbit coupling is left out, which can move the gradients at and beside Sb and I. In our tests it moved some heavy elements' by next to nothing, and Bi's in Bi₂Se₃ by over half.", "The remaining notes are on the crystal's structure and ground state.", "The gap in r²SCAN+rVV10 is typically 20 to 30% too narrow, by our tests."], "structure": {"cell": {"a": 8.37, "b": 14.497, "c": 8.704, "beta": 108.75}, "sites": [["Ba", "4i", 0.2815, 0, 0.7947], ["Ba", "8j", 0.2441, 0.1752, 0.2064], ["Sb", "2a", 0, 0, 0], ["P", "4g", 0, 0.333, 0], ["I", "2d", 0, 0.5, 0.5], ["I", "4h", 0, 0.1624, 0.5]], "relaxed_in": "r²SCAN+rVV10", "starting_structure": "a calculated one from the Alexandria database"}, "values": {"sites": {"Sb": {"isomer_shift_mm_per_s": 1.16, "quadrupole_coupling_mm_per_s": -2.09, "Vzz_1e21_V_per_m2": 4.76, "asymmetry": 0.04, "Vzz_axis": "at 59° to its shortest bond (to Ba)"}}}, "ground_state": {"method": "r²SCAN+rVV10", "program": "dft", "energy_above_hull_meV_per_atom": 6, "magnetic_order": "none"}, "notes_on_the_results": {"notes": ["By Löwdin's projections, Sb's valence shell holds 1.51 s and 4.04 p electrons, of which the p orbital along the axis of Vzz holds 1.36 electrons, and the two across it 1.34 each on average. These counts move charge from anions to cations, so they compare only between sites with like neighbours, and to about 0.03 electron. In our tests an imbalance of under 0.2 electron followed the gradient poorly. In a few test crystals an s electron was worth about −19 mm/s of shift, and a p electron +1."]}, "run_times": {"this_property": ["r²SCAN+rVV10 single point with electric field gradients (12 atoms, 84 k-points): 12 s on 16 vCPUs (Intel Xeon).", "r²SCAN+rVV10 single point (12 atoms, 84 k-points): 28 s on 16 vCPUs (Intel Xeon).", "Together these used 11 vCPU-minutes."]}}